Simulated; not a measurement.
{"formula": "KMn(CO3)F", "space_group": "P-6c2", "property": "dielectric response", "method": {"name": "r²SCAN+U (U = 1.7 eV on Mn) finite displacements for the vibrations and the Born charges, by forces and Berry phases, and HSE06 perturbation theory for the electronic permittivity, at 0 K, in its magnetic order and averaged over that order's domains", "program": "dft", "known_error": "In our tests of this method on magnetic insulators in which HSE06 gave a value, most of them with a U, the electronic permittivity was typically 5% from the measured one (12 crystals, whose mean errors reached 10%), and the static one typically 7% (15, many measured at room temperature, whose mean errors reached 21%)."}, "notes": ["Perturbation theory here doesn't take r²SCAN with spin, so the electronic permittivity is HSE06's, on the same structure.", "The indices and the reflectance, at normal incidence, hold well below the gap and above the vibrations, and the polarisability is by Clausius and Mossotti's relation. A single permittivity is a mean over directions, and the single index and the reflectance follow from the mean electronic permittivity. The principal indices are listed lowest first, and the birefringence is their spread.", "Tensors have x along a and y in the plane of a and b, and a Born tensor is that of the atom at its site's listed position, with a row for each direction of the field.", "The listed frequencies are harmonic, at Γ and transverse, with each degenerate set given once. Stability away from Γ wasn't calculated.", "The static permittivity is for a cell that keeps its shape, so it leaves out any part from a piezoelectric strain.", "The remaining notes are on the crystal's structure and ground state.", "In our tests on oxides of divalent Mn or Ni, the gap in r²SCAN with a U was mostly too narrow, by up to 1.8 eV.", "r²SCAN+U can choose the wrong magnetic order, or give one to a crystal that really has none."], "values": {"static_permittivity": 6.54, "electronic_permittivity": 2.4, "ionic_permittivity": 4.14, "refractive_index": 1.55, "principal_refractive_indices": [1.47, 1.586, 1.586], "birefringence": 0.116, "reflectance_below_the_gap": 0.046, "electronic_polarisability_Å3_per_formula_unit": 7.28, "static_permittivity_tensor": [[7.21, 0, 0], [0, 7.21, 0], [0, 0, 5.2]], "electronic_permittivity_tensor": [[2.52, 0, 0], [0, 2.52, 0], [0, 0, 2.16]], "born_charges_e": [{"site": "K", "mean": 1.21, "tensor": [[1.17, 0, 0], [0, 1.17, 0], [0, 0, 1.27]]}, {"site": "Mn", "mean": 2.31, "tensor": [[2.28, 0.17, 0], [-0.17, 2.28, 0], [0, 0, 2.36]]}, {"site": "C", "mean": 2.13, "tensor": [[3.07, -0.33, 0], [0.33, 3.07, 0], [0, 0, 0.25]]}, {"site": "O", "mean": -1.48, "tensor": [[-1.52, -0.42, 0], [-0.58, -2.23, 0], [0, 0, -0.68]]}, {"site": "F", "mean": -1.21, "tensor": [[-0.89, 0, 0], [0, -0.89, 0], [0, 0, -1.85]]}], "infrared_active_frequencies_cm-1": [89, 125, 155, 158, 189, 261, 262, 379, 726, 727, 841, 1441, 1446], "permittivity_that_each_adds": [0.0, 1.67, 0.0, 0.12, 0.74, 0.01, 1.09, 0.26, 0.01, 0.01, 0.01, 0.0, 0.22], "other_optical_frequencies_cm-1": [95, 105, 167, 177, 189, 212, 242, 273, 279, 428, 850, 1091, 1091], "highest_polar_longitudinal_frequency_cm-1": 1542}, "structure": {"cell": {"a": 5.118, "c": 8.456}, "sites": [["K", "2a", 0, 0, 0], ["Mn", "2d", "1/3", "2/3", 0.25], ["C", "2f", "2/3", "1/3", 0.25], ["O", "6k", 0.3949, 0.1094, 0.25], ["F", "2c", "1/3", "2/3", 0]], "relaxed_in": "r²SCAN+U (U = 1.7 eV on Mn)", "starting_structure": "a calculated one from the Open Quantum Materials Database"}, "ground_state": {"method": "r²SCAN+U", "program": "dft", "energy_above_hull_meV_per_atom": 0, "magnetic_order": "antiferromagnetic"}, "notes_on_the_results": {"notes": ["Of the 4.14 that the ions add to the mean permittivity, 1.67 comes from the vibration at 125 cm⁻¹ (kinetic energy 61% K and 34% F), 1.09 from that at 262 cm⁻¹ (48% Mn and 42% O) and 0.74 from that at 189 cm⁻¹ (47% O, 27% K, 13% Mn and 13% C). The polar vibrations' mean frequency, weighted by what each adds and taken over inverse squares, is 166 cm⁻¹.", "The lowest optical vibration's kinetic energy is 51% Mn and 39% O, and the highest one's 74% C and 26% O.", "For comparison, the crystal was relaxed again and calculated wholly in PBEsol, with a U of 3.9 eV on Mn. Its volume there is the same. Its gap on the k-mesh is then 4.03 eV. That gives a mean electronic permittivity of 2.58 and a static one of 7.31, with the lowest vibration at 85 cm⁻¹. That relaxation, and any run in PBEsol with phonons or Berry phases, count in this record's times, but not in its values."]}, "run_times": {"this_property": ["r²SCAN+U finite-difference Γ-point phonons with their ground state (28 atoms, 24 k-points, spin-polarised): 8.0 min on 16 vCPUs (Intel Xeon).", "r²SCAN+U single point with Berry-phase polarisation, 27 runs (28 atoms, 45 k-points, spin-polarised): 10 to 79 s each on 16 vCPUs, summing to 13 min.", "HSE06 single point (28 atoms, 12 k-points, spin-polarised): 22 s on 16 vCPUs (AMD EPYC).", "HSE06 DFPT permittivity and Born charges with their ground state (28 atoms, 12 k-points, further k-points of its own for the field's response, spin-polarised): 3.8 min on 32 vCPUs (Intel Xeon).", "PBEsol+U single point (28 atoms, 24 k-points, spin-polarised): 20 s on 4 vCPUs (AMD EPYC).", "PBEsol+U single point (28 atoms, 90 k-points, spin-polarised): 17 s on 16 vCPUs (AMD EPYC).", "PBEsol+U relaxation (28 atoms, 24 k-points, spin-polarised, 5 steps): 13 s on 16 vCPUs (AMD EPYC).", "PBEsol+U single point with band energies, 2 runs (28 atoms, 90 k-points, spin-polarised): 20 s (bands at 15 k-points) and 36 s (bands at 55 k-points) on 16 vCPUs (AMD EPYC).", "PBEsol+U DFPT Γ-point phonons, permittivity and Born charges with their ground state (28 atoms, 24 k-points, further k-points of its own for the field's response, spin-polarised): 2.4 min on 16 vCPUs (Intel Xeon).", "Together these used 8.7 vCPU-hours."]}}